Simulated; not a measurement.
{"formula": "VPd14Sn", "space_group": "P4/mmm", "property": "Bader charges", "method": {"name": "r²SCAN, with Bader's analysis of the density", "program": "our DFT code", "known_error": "In our tests on over 100 crystals, our DFT code's and VASP's mean charges of an element differed by 0.01 e in the median, and by about 0.3 e at most, in perchlorates, where our DFT code's match a calculation with all the electrons."}, "notes": ["Sites are numbered by element in the order of the structure's list, and are given only where an element's atoms differ by 0.05 e or more.", "A Bader charge is not an oxidation state: in a salt it's usually smaller, and in an alloy it also counts how the atoms share the space.", "Our own script averages the atoms' charges, and gives any maximum of the density on a bond between two like atoms of a non-metal or metalloid to those atoms.", "Electrons between the atoms, as in an electride, count as an atom's unless the density has a maximum there.", "The values leave out spin–orbit coupling.", "The remaining notes are on the crystal's structure and ground state.", "r²SCAN can give a metal moments that are too large, or that the real one lacks, and can choose the wrong order."], "structure": {"cell": {"a": 5.561, "c": 7.805}, "sites": [["V", "1a", 0, 0, 0], ["Pd", "1b", 0, 0, 0.5], ["Pd", "1d", 0.5, 0.5, 0.5], ["Pd", "2e", 0, 0.5, 0.5], ["Pd", "2f", 0, 0.5, 0], ["Pd", "8r", 0.2464, 0.2464, 0.2462], ["Sn", "1c", 0.5, 0.5, 0]], "relaxed_in": "r²SCAN", "starting_structure": "a calculated one from the Alexandria database"}, "values": {"mean_charges_e": {"V": 1.3, "Pd": -0.16, "Sn": 0.95}, "charges_of_unlike_sites_e": {"Pd1": -0.03, "Pd2": -0.06, "Pd3": -0.04, "Pd4": -0.29, "Pd5": -0.19}, "mean_basin_volumes_Å3": {"V": 10.2, "Pd": 15.5, "Sn": 14.5}}, "ground_state": {"method": "r²SCAN", "program": "our DFT code", "energy_above_hull_meV_per_atom": 31, "magnetic_order": "ferromagnetic"}, "run_times": {"this_property": ["Our DFT code, r²SCAN single point with Bader charges (16 atoms, 1,152 k-points, spin-polarised): 3.6 min on 16 vCPUs (Intel Xeon)."]}}